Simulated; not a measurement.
{"formula": "Y3CrAl3Ge2", "space_group": "P-62m", "property": "Bader charges", "method": {"name": "r²SCAN, with Bader's analysis of the density", "program": "our DFT code", "known_error": "In our tests on over 100 crystals, our DFT code's and VASP's mean charges of an element differed by 0.01 e in the median, and by about 0.3 e at most, in perchlorates, where our DFT code's match a calculation with all the electrons."}, "notes": ["Sites are numbered by element in the order of the structure's list, and are given only where an element's atoms differ by 0.05 e or more.", "A range is over the atoms of one site, which the magnetic order or its distortion makes unlike.", "A Bader charge is not an oxidation state: in a salt it's usually smaller, and in an alloy it also counts how the atoms share the space.", "Our own script averages the atoms' charges, and gives any maximum of the density on a bond between two like atoms of a non-metal or metalloid to those atoms.", "Electrons between the atoms, as in an electride, count as an atom's unless the density has a maximum there.", "The remaining notes are on the crystal's structure and ground state.", "A non-collinear magnetic order, of which none was calculated, may be lower.", "r²SCAN can give a metal moments that are too large, or that the real one lacks, and can choose the wrong order."], "caution": "The crystal's structure or ground state is in some doubt; see the notes after the results.", "values": {"mean_charges_e": {"Y": 1.55, "Cr": -0.89, "Al": 0.24, "Ge": -2.24}, "charges_of_unlike_sites_e": {"Al": {"from": 0.2, "to": 0.28}}, "mean_basin_volumes_Å3": {"Y": 16.1, "Cr": 20.6, "Al": 16.9, "Ge": 30.3}}, "structure": {"cell": {"a": 6.982, "c": 4.267}, "sites": [["Y", "3f", 0.4133, 0, 0], ["Cr", "1a", 0, 0, 0], ["Al", "3g", 0.764, 0, 0.5], ["Ge", "2d", "1/3", "2/3", 0.5]], "relaxed_in": "r²SCAN", "starting_structure": "a calculated one from the Alexandria database"}, "ground_state": {"method": "r²SCAN", "program": "our DFT code", "energy_above_hull_meV_per_atom": 0, "magnetic_order": "antiferromagnetic"}, "notes_on_the_results": {"notes": ["The remaining notes are on the crystal's structure and ground state.", "In its magnetic order, a distortion shifts atoms by up to 0.04 Å, which is averaged out in the structure that is given."]}, "run_times": {"this_property": ["Our DFT code, r²SCAN single point with Bader charges (36 atoms, 144 k-points, spin-polarised): 2.0 min on 16 vCPUs (AMD EPYC)."]}}